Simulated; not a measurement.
{"formula": "Si3As4", "space_group": "P-43m", "property": "Bader charges", "method": {"name": "r²SCAN, with Bader's analysis of the density", "program": "our DFT code", "known_error": "In our tests on over 100 crystals, our DFT code's and VASP's mean charges of an element differed by 0.01 e in the median, and by about 0.3 e at most, in perchlorates, where our DFT code's match a calculation with all the electrons."}, "notes": ["A Bader charge is not an oxidation state: in a salt it's usually smaller, and in an alloy it also counts how the atoms share the space.", "Our own script averages the atoms' charges, and gives any maximum of the density on a bond between two like atoms of a non-metal or metalloid to those atoms."], "structure": {"cell": {"a": 5.328}, "sites": [["Si", "3c", 0, 0.5, 0.5], ["As", "4e", 0.224, 0.224, 0.224]], "relaxed_in": "r²SCAN", "starting_structure": "a calculated one from the Materials Project"}, "values": {"mean_charges_e": {"Si": 1.0, "As": -0.75}, "mean_basin_volumes_Å3": {"Si": 15.2, "As": 26.4}}, "ground_state": {"method": "r²SCAN", "program": "our DFT code", "energy_above_hull_meV_per_atom": 68, "magnetic_order": "none"}, "notes_on_the_results": {"notes": ["The remaining notes are on the crystal's structure and ground state.", "At its size, the gap in r²SCAN is typically 20 to 40% too narrow, by our tests, and can be under half the real one."]}, "run_times": {"this_property": ["Our DFT code, r²SCAN single point with Bader charges (7 atoms, 256 k-points): 11 s on 4 vCPUs (AMD EPYC)."]}}